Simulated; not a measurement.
{"formula": "Ba3GeO4", "space_group": "Pmn2_1", "property": "shifts of the vibrations at Γ with pressure", "method": {"name": "harmonic modes at Γ, from force constants by perturbation theory in r²SCAN, in cells with 2% less and more volume, with the shape and atoms relaxed", "program": "The DFT code, with our own scripts for the modes and their slopes", "known_error": "In our tests on 14 insulators without moments, half of 62 measured slopes, all under 10 cm⁻¹ per GPa, were met within 0.4, and nine in ten within 1.1."}, "notes": ["A Grüneisen parameter is −d ln ν/d ln V, and a slope is that times the frequency over the bulk modulus, both at zero pressure and 0 K.", "A line whose frequency is imaginary or zero is given no shift.", "In our tests, two codes' Grüneisen parameters differed by up to 0.15 for lines above 170 cm⁻¹, and mostly by up to 0.4 for those from 90 to 150, and none under 90 was compared. For a line near 90 cm⁻¹ that pressure softens fast, they were −5.9 and −4.4.", "Polar modes are taken at their transverse frequencies.", "A negative frequency is an imaginary one.", "The remaining notes are on the crystal's structure and ground state.", "The gap in r²SCAN is typically 20 to 30% too narrow, by our tests."], "caution": "Some of these results are doubtful; see the notes after them.", "structure": {"cell": {"a": 11.171, "b": 5.403, "c": 5.411}, "sites": [["Ba", "2a", 0, 0.2522, 0], ["Ba", "4b", 0.2497, 0.2504, 0.5035], ["Ge", "2a", 0, 0.7278, 0.5251], ["O", "2a", 0, 0.3963, 0.4919], ["O", "2a", 0, 0.7602, 0.8564], ["O", "4b", 0.2301, 0.2546, 0.0121]], "relaxed_in": "r²SCAN", "starting_structure": "a calculated one from the Alexandria database"}, "values": {"highest_mode_slope_cm-1_per_GPa": null, "highest_mode_gruneisen_parameter": null, "least_gruneisen_parameter_of_modes_from_50_cm-1": null, "modes": [{"frequency_cm-1": -57, "symmetry": "A2", "allowed_in": "Raman", "gruneisen_parameter": null, "slope_cm-1_per_GPa": null, "kinetic_energy_and_motion": "Ge 66%, O 23%; shifts GeO₂ groups"}, {"frequency_cm-1": -42, "symmetry": "B1", "allowed_in": "Raman and infrared", "gruneisen_parameter": null, "slope_cm-1_per_GPa": null, "kinetic_energy_and_motion": "Ge 68%, O 20%; shifts GeO₂ groups"}, {"frequency_cm-1": 51, "symmetry": "A1", "allowed_in": "Raman and infrared", "gruneisen_parameter": null, "slope_cm-1_per_GPa": null, "kinetic_energy_and_motion": "Ba 77%, Ge 15%"}, {"frequency_cm-1": 53, "symmetry": "B2", "allowed_in": "Raman and infrared", "gruneisen_parameter": null, "slope_cm-1_per_GPa": null, "kinetic_energy_and_motion": "Ba 79%"}, {"frequency_cm-1": 54, "symmetry": "A2", "allowed_in": "Raman", "gruneisen_parameter": null, "slope_cm-1_per_GPa": null, "kinetic_energy_and_motion": "Ba 93%"}, {"frequency_cm-1": 56, "symmetry": "B1", "allowed_in": "Raman and infrared", "gruneisen_parameter": null, "slope_cm-1_per_GPa": null, "kinetic_energy_and_motion": "Ba 91%"}, {"frequency_cm-1": 64, "symmetry": "A2", "allowed_in": "Raman", "gruneisen_parameter": null, "slope_cm-1_per_GPa": null, "kinetic_energy_and_motion": "Ba 97%"}, {"frequency_cm-1": 67, "symmetry": "A1", "allowed_in": "Raman and infrared", "gruneisen_parameter": null, "slope_cm-1_per_GPa": null, "kinetic_energy_and_motion": "Ba 93%"}, {"frequency_cm-1": 78, "symmetry": "B2", "allowed_in": "Raman and infrared", "gruneisen_parameter": null, "slope_cm-1_per_GPa": null, "kinetic_energy_and_motion": "Ba 84%"}, {"frequency_cm-1": 81, "symmetry": "A1", "allowed_in": "Raman and infrared", "gruneisen_parameter": null, "slope_cm-1_per_GPa": null, "kinetic_energy_and_motion": "Ba 92%"}, {"frequency_cm-1": 88, "symmetry": "B2", "allowed_in": "Raman and infrared", "gruneisen_parameter": null, "slope_cm-1_per_GPa": null, "kinetic_energy_and_motion": "Ba 47%, Ge 35%, O 18%"}, {"frequency_cm-1": 89, "symmetry": "A1", "allowed_in": "Raman and infrared", "gruneisen_parameter": null, "slope_cm-1_per_GPa": null, "kinetic_energy_and_motion": "Ge 43%, Ba 33%, O 24%"}, {"frequency_cm-1": 91, "symmetry": "B2", "allowed_in": "Raman and infrared", "gruneisen_parameter": null, "slope_cm-1_per_GPa": null, "kinetic_energy_and_motion": "Ba 78%"}, {"frequency_cm-1": 104, "symmetry": "A2", "allowed_in": "Raman", "gruneisen_parameter": null, "slope_cm-1_per_GPa": null, "kinetic_energy_and_motion": "Ba 66%, O 19%, Ge 15%"}, {"frequency_cm-1": 116, "symmetry": "A1", "allowed_in": "Raman and infrared", "gruneisen_parameter": null, "slope_cm-1_per_GPa": null, "kinetic_energy_and_motion": "Ge 47%, Ba 31%, O 22%; shifts GeO₂ groups"}, {"frequency_cm-1": 117, "symmetry": "B1", "allowed_in": "Raman and infrared", "gruneisen_parameter": null, "slope_cm-1_per_GPa": null, "kinetic_energy_and_motion": "Ba 80%, O 19%"}, {"frequency_cm-1": 119, "symmetry": "B2", "allowed_in": "Raman and infrared", "gruneisen_parameter": null, "slope_cm-1_per_GPa": null, "kinetic_energy_and_motion": "Ge 44%, Ba 35%, O 20%; shifts GeO₂ groups"}, {"frequency_cm-1": 119, "symmetry": "B1", "allowed_in": "Raman and infrared", "gruneisen_parameter": null, "slope_cm-1_per_GPa": null, "kinetic_energy_and_motion": "Ba 84%, O 16%"}, {"frequency_cm-1": 120, "symmetry": "A2", "allowed_in": "Raman", "gruneisen_parameter": null, "slope_cm-1_per_GPa": null, "kinetic_energy_and_motion": "Ba 85%"}, {"frequency_cm-1": 136, "symmetry": "B2", "allowed_in": "Raman and infrared", "gruneisen_parameter": null, "slope_cm-1_per_GPa": null, "kinetic_energy_and_motion": "Ba 81%"}, {"frequency_cm-1": 136, "symmetry": "A1", "allowed_in": "Raman and infrared", "gruneisen_parameter": null, "slope_cm-1_per_GPa": null, "kinetic_energy_and_motion": "Ba 81%"}, {"frequency_cm-1": 152, "symmetry": "A2", "allowed_in": "Raman", "gruneisen_parameter": null, "slope_cm-1_per_GPa": null, "kinetic_energy_and_motion": "O 86%; turns GeO₂ groups"}, {"frequency_cm-1": 161, "symmetry": "B1", "allowed_in": "Raman and infrared", "gruneisen_parameter": null, "slope_cm-1_per_GPa": null, "kinetic_energy_and_motion": "O 86%"}, {"frequency_cm-1": 165, "symmetry": "B2", "allowed_in": "Raman and infrared", "gruneisen_parameter": null, "slope_cm-1_per_GPa": null, "kinetic_energy_and_motion": "O 90%"}, {"frequency_cm-1": 167, "symmetry": "A1", "allowed_in": "Raman and infrared", "gruneisen_parameter": null, "slope_cm-1_per_GPa": null, "kinetic_energy_and_motion": "O 90%"}, {"frequency_cm-1": 171, "symmetry": "B1", "allowed_in": "Raman and infrared", "gruneisen_parameter": null, "slope_cm-1_per_GPa": null, "kinetic_energy_and_motion": "O 90%"}, {"frequency_cm-1": 172, "symmetry": "A1", "allowed_in": "Raman and infrared", "gruneisen_parameter": null, "slope_cm-1_per_GPa": null, "kinetic_energy_and_motion": "O 88%"}, {"frequency_cm-1": 174, "symmetry": "A2", "allowed_in": "Raman", "gruneisen_parameter": null, "slope_cm-1_per_GPa": null, "kinetic_energy_and_motion": "O 93%"}, {"frequency_cm-1": 174, "symmetry": "B2", "allowed_in": "Raman and infrared", "gruneisen_parameter": null, "slope_cm-1_per_GPa": null, "kinetic_energy_and_motion": "O 89%"}, {"frequency_cm-1": 182, "symmetry": "B1", "allowed_in": "Raman and infrared", "gruneisen_parameter": null, "slope_cm-1_per_GPa": null, "kinetic_energy_and_motion": "O 66%, Ba 34%"}, {"frequency_cm-1": 187, "symmetry": "A2", "allowed_in": "Raman", "gruneisen_parameter": null, "slope_cm-1_per_GPa": null, "kinetic_energy_and_motion": "O 88%"}, {"frequency_cm-1": 190, "symmetry": "A1", "allowed_in": "Raman and infrared", "gruneisen_parameter": null, "slope_cm-1_per_GPa": null, "kinetic_energy_and_motion": "O 97%"}, {"frequency_cm-1": 190, "symmetry": "B2", "allowed_in": "Raman and infrared", "gruneisen_parameter": null, "slope_cm-1_per_GPa": null, "kinetic_energy_and_motion": "O 98%"}, {"frequency_cm-1": 198, "symmetry": "A2", "allowed_in": "Raman", "gruneisen_parameter": null, "slope_cm-1_per_GPa": null, "kinetic_energy_and_motion": "O 91%"}, {"frequency_cm-1": 220, "symmetry": "B1", "allowed_in": "Raman and infrared", "gruneisen_parameter": null, "slope_cm-1_per_GPa": null, "kinetic_energy_and_motion": "O 98%; turns GeO₂ groups"}, {"frequency_cm-1": 243, "symmetry": "B1", "allowed_in": "Raman and infrared", "gruneisen_parameter": null, "slope_cm-1_per_GPa": null, "kinetic_energy_and_motion": "O 86%; turns GeO₂ groups"}, {"frequency_cm-1": 292, "symmetry": "A1", "allowed_in": "Raman and infrared", "gruneisen_parameter": null, "slope_cm-1_per_GPa": null, "kinetic_energy_and_motion": "O 100%"}, {"frequency_cm-1": 296, "symmetry": "A2", "allowed_in": "Raman", "gruneisen_parameter": null, "slope_cm-1_per_GPa": null, "kinetic_energy_and_motion": "O 82%; turns GeO₂ groups"}, {"frequency_cm-1": 358, "symmetry": "B2", "allowed_in": "Raman and infrared", "gruneisen_parameter": null, "slope_cm-1_per_GPa": null, "kinetic_energy_and_motion": "O 91%"}, {"frequency_cm-1": 363, "symmetry": "A1", "allowed_in": "Raman and infrared", "gruneisen_parameter": null, "slope_cm-1_per_GPa": null, "kinetic_energy_and_motion": "O 84%, Ge 16%; bends GeO₂ groups"}, {"frequency_cm-1": 365, "symmetry": "B2", "allowed_in": "Raman and infrared", "gruneisen_parameter": null, "slope_cm-1_per_GPa": null, "kinetic_energy_and_motion": "O 89%; bends GeO₂ groups"}, {"frequency_cm-1": 575, "symmetry": "A1", "allowed_in": "Raman and infrared", "gruneisen_parameter": null, "slope_cm-1_per_GPa": null, "kinetic_energy_and_motion": "O 78%, Ge 22%; stretches Ge–O antisymmetrically"}, {"frequency_cm-1": 584, "symmetry": "B2", "allowed_in": "Raman and infrared", "gruneisen_parameter": null, "slope_cm-1_per_GPa": null, "kinetic_energy_and_motion": "O 78%, Ge 22%; stretches Ge–O antisymmetrically"}, {"frequency_cm-1": 634, "symmetry": "A1", "allowed_in": "Raman and infrared", "gruneisen_parameter": null, "slope_cm-1_per_GPa": null, "kinetic_energy_and_motion": "O 86%; stretches Ge–O symmetrically"}, {"frequency_cm-1": 634, "symmetry": "B2", "allowed_in": "Raman and infrared", "gruneisen_parameter": null, "slope_cm-1_per_GPa": null, "kinetic_energy_and_motion": "O 85%; stretches Ge–O symmetrically"}], "bulk_modulus_GPa": 37, "percent_change_of_axes_for_1_percent_of_volume": {"a": 0.88, "b": 0.06, "c": 0.06}}, "ground_state": {"method": "r²SCAN", "program": "dft", "energy_above_hull_meV_per_atom": 127, "magnetic_order": "none"}, "notes_on_the_results": {"notes": ["An imaginary frequency means that in r²SCAN the crystal would distort along that vibration. Moving the atoms along the vibration at 57i cm⁻¹ would lower the space group to P2_1.", "No shift counts as a value, since the structure is unstable as calculated.", "Its harmonic spectrum, by frozen waves, has a mode of 57i cm⁻¹ at Γ, so the crystal may distort at 0 K, and all of this is for the undistorted structure."]}, "run_times": {"this_property": ["r²SCAN relaxation in a fixed cell, 6 runs (16 atoms, 144 k-points): from 28 s (3 steps) to 39 s (5 steps) on 16 vCPUs (AMD EPYC), summing to 3.3 min.", "r²SCAN DFPT Γ-point phonons with their ground state, 3 runs (16 atoms, 48 k-points): 27 to 60 s each on 16 vCPUs, summing to 2.4 min.", "Together these used 90 vCPU-minutes."]}}